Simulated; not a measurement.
{"material": "amorphous Ge₂₀Te₄₉Se₃₁", "family": "selector and phase-change alloys", "design": {"base": "Te", "second": "Ge", "second_percent": 20, "third": "Se", "third_percent": 31, "fourth": null, "fourth_percent": 0}, "nominal_atomic_percent": {"Ge": 20.0, "Se": 31.0, "Te": 49.0}, "method": "One cell of this glass, which learned potentials quenched from the melt and DFT then relaxed. One cell's values scatter about the glass's. The melts were cooled under a load, which was chosen to bring six trial glasses near their measured densities. So fast a quench leaves more disorder than a real glass has, and the composition may really crystallise or unmix. VASP then calculated the cells in r²SCAN+rVV10 at one k-point, without spin. A cell counts as relaxed if no force is over 0.15 eV/Å. A learned potential proposes how the ions follow a strain or a field, and directions in which it slides are pinned. That can leave one cell's modulus a fifth too high. The moduli are Voigt's averages, an upper bound. Neighbours are counted within 0.4 Å of the sum of their covalent radii but not across four-membered rings, and their means are over the atoms. The mean bond length averages each kind of bond's median. The formation energy is from the elements' crystals and molecules, whose runs had their own cutoff and k-meshes, with no correction. The electrons' responses are plain r²SCAN's. The spectrum is of independent electrons on a finer mesh, with the empty bands raised by HSE06's shift. Tauc's line is fitted where α is 100,000 to 400,000 per cm. The index is at 1550 nm, from that spectrum alone. The index leaves out the defects' absorption, below the Tauc gap or under 0.25 eV in r²SCAN. A nearly gapless cell's index can be a fifth from the others'.", "check_against_measurements": {"summary": "Against measurements on chalcogenide films and glasses, this method's mean error, and its root-mean-square error in a change, were: density 3% low and 4% (32 cases, and 1 with no value); Young's modulus 14% low and 20% (32 cases); index 7% high and 11% (18 cases); dielectric constant κ 4% high and 24% (8 cases, and 2 with no value); Tauc gap 22% low and 29% (27 cases). Over amorphous materials of all sorts, they were 1% high and 2% for 50 bond lengths, and 1% high and 13% for 53 coordination numbers. Between like materials the Tauc gap did no better than predicting no change. There were too few cases to judge dielectric constant κ. No formation energy or thermal conductivity was compared.", "properties": {"density": {"bar": "met", "least_change_taken_as_resolved": "10%"}, "Young's modulus": {"bar": "missed, with an error in a change of 20%, against a bar of 13% and 44% for predicting no change", "least_change_taken_as_resolved": "22%"}, "refractive index": {"bar": "missed, with an error in a change of 11%, against a bar of 3.5% and 22% for predicting no change", "least_change_taken_as_resolved": "13%"}, "mean bond length": {"bar": "missed, with an error in a change of 2.7% among films, against a bar of 2% and 22% for predicting no change", "least_change_taken_as_resolved": "4%"}, "mean coordination number": {"bar": "missed, with an error in a change of 13% (15% among films), against a bar of 10% and 69% for predicting no change", "least_change_taken_as_resolved": "17%"}}, "failed": {"Tauc gap, between like materials": "an error in a change of 29%, against a bar of 9% and 24% for predicting no change"}}, "atoms_in_the_cell": {"Ge": 20, "Se": 31, "Te": 49}, "density_g_per_cm3": 5.016, "youngs_modulus_gpa": 19.875, "mean_coordination": 2.5, "mean_bond_length_angstrom": 2.579, "formation_energy_ev_per_atom": -0.043, "static_dielectric_constant": 23.459, "refractive_index": 3.908, "tauc_gap_ev": 0.514, "bulk_modulus_gpa": 14.604, "shear_modulus_gpa": 7.805, "electronic_dielectric_constant": 11.854, "hse06_gap_between_levels_at_gamma_ev": 1.031, "failures": [], "structure_from_the_learned_potential": {"cubic_cell_side_angstrom": 14.967, "positions_angstrom": {"Ge": [[7.102, 4.047, 8.925], [12.881, 4.147, 3.438], [4.767, 1.673, 0.818], [2.642, 11.628, 6.152], [7.271, 4.171, 2.07], [6.313, 11.127, 11.343], [1.638, 14.83, 7.169], [2.172, 14.617, 14.085], [5.126, 6.451, 6.73], [14.402, 5.076, 10.158], [2.875, 9.66, 3.828], [5.011, 14.16, 5.858], [5.145, 6.971, 2.979], [4.479, 8.124, 11.911], [5.685, 13.774, 13.906], [3.293, 11.125, 13.255], [4.977, 5.126, 14.427], [8.403, 7.51, 8.287], [0.668, 3.143, 7.907], [4.356, 1.833, 8.35]], "Se": [[5.173, 9.353, 3.189], [6.414, 4.424, 6.651], [3.859, 6.553, 1.008], [3.836, 8.668, 9.68], [0.8, 12.617, 7.296], [3.753, 6.211, 4.755], [0.857, 6.69, 11.228], [7.406, 12.961, 12.466], [0.526, 2.947, 10.289], [8.914, 2.6, 2.818], [6.168, 0.801, 7.181], [5.386, 2.931, 10.179], [4.58, 5.764, 12.14], [2.777, 8.833, 13.436], [2.504, 9.272, 6.175], [6.599, 9.069, 12.488], [4.022, 11.64, 11.036], [7.391, 6.224, 3.322], [14.667, 1.206, 6.894], [7.229, 11.171, 9.17], [7.483, 6.146, 10.022], [3.92, 3.026, 14.018], [1.355, 8.577, 2.378], [10.105, 14.496, 5.733], [2.809, 0.241, 9.21], [8.642, 11.189, 0.545], [2.613, 12.022, 3.815], [6.764, 0.452, 0.263], [4.023, 14.878, 12.617], [2.936, 0.168, 5.197], [4.699, 12.199, 7.157]], "Te": [[9.358, 9.708, 9.473], [5.094, 3.06, 2.951], [12.251, 1.05, 10.688], [12.24, 13.366, 0.108], [3.395, 6.319, 8.689], [6.77, 8.435, 6.491], [9.202, 2.424, 8.652], [9.452, 4.279, 5.621], [7.536, 4.804, 14.543], [10.134, 14.644, 11.868], [0.417, 1.421, 13.524], [8.538, 12.564, 5.166], [6.49, 13.822, 3.757], [14.197, 14.306, 11.913], [8.25, 0.172, 9.831], [11.21, 6.008, 2.615], [4.863, 11.712, 0.254], [13.149, 11.686, 4.935], [11.173, 8.046, 5.206], [1.011, 12.273, 13.788], [12.091, 7.966, 9.774], [14.508, 8.709, 8.678], [12.262, 9.959, 2.914], [11.809, 10.113, 13.945], [10.148, 7.849, 13.659], [3.028, 3.541, 6.871], [12.325, 2.916, 12.9], [11.793, 2.892, 5.475], [14.316, 13.339, 1.903], [11.783, 13.309, 8.175], [10.276, 12.6, 2.052], [10.365, 2.119, 0.773], [12.042, 5.239, 11.273], [1.272, 2.769, 2.726], [12.434, 11.99, 10.566], [12.286, 14.244, 4.009], [0.263, 5.019, 4.119], [14.288, 8.29, 3.994], [14.114, 6.769, 0.045], [14.168, 8.974, 13.198], [2.872, 0.055, 1.594], [10.584, 6.211, 7.422], [1.023, 5.449, 13.468], [8.817, 8.695, 0.987], [11.016, 4.777, 0.054], [11.23, 10.833, 6.876], [14.277, 5.327, 7.547], [14.963, 10.777, 10.477], [13.606, 2.277, 1.764]]}}, "structure_relaxed_by_dft": {"cubic_cell_side_angstrom": 14.979, "positions_angstrom": {"Ge": [[7.069, 4.018, 8.921], [12.764, 4.134, 3.514], [4.766, 1.603, 0.848], [2.599, 11.586, 6.145], [7.264, 4.087, 2.166], [6.453, 11.067, 11.458], [1.616, 14.806, 7.141], [2.163, 14.533, 14.035], [5.087, 6.456, 6.763], [14.516, 5.016, 10.155], [2.84, 9.622, 3.778], [4.991, 14.121, 5.853], [5.063, 6.904, 3.015], [4.634, 8.044, 11.977], [5.716, 13.726, 13.978], [3.357, 11.007, 13.355], [5.007, 5.084, 14.524], [8.385, 7.507, 8.284], [0.701, 3.085, 7.862], [4.365, 1.77, 8.348]], "Se": [[5.133, 9.282, 3.142], [6.403, 4.433, 6.637], [3.693, 6.229, 1.18], [3.839, 8.578, 9.778], [0.762, 12.603, 7.286], [3.67, 6.223, 4.827], [1.083, 6.431, 11.367], [7.538, 12.788, 12.753], [0.564, 2.853, 10.241], [9.063, 2.629, 2.734], [6.172, 0.721, 7.193], [5.335, 2.919, 10.186], [4.74, 5.692, 12.216], [3.064, 8.692, 13.639], [2.458, 9.219, 6.126], [6.78, 8.972, 12.513], [4.146, 11.535, 11.158], [7.309, 6.199, 3.334], [14.673, 1.186, 6.812], [7.354, 11.219, 9.285], [7.449, 6.136, 10.011], [3.931, 2.989, 14.072], [1.363, 8.547, 2.266], [10.176, 14.757, 5.823], [2.797, 0.186, 9.187], [8.274, 11.156, 1.375], [2.586, 11.993, 3.807], [6.785, 0.41, 0.296], [4.08, 14.807, 12.633], [2.915, 0.115, 5.166], [4.654, 12.165, 7.168]], "Te": [[9.451, 9.655, 9.452], [5.128, 2.871, 3.056], [12.153, 0.954, 10.698], [11.766, 13.687, 0.124], [3.41, 6.254, 8.746], [6.694, 8.473, 6.567], [9.099, 2.316, 8.6], [9.365, 4.228, 5.723], [7.537, 4.647, 14.633], [10.016, 14.57, 11.901], [0.419, 1.35, 13.474], [8.637, 12.747, 5.387], [6.547, 13.807, 3.823], [14.115, 14.227, 11.927], [8.175, 0.071, 9.868], [11.176, 6.004, 2.569], [4.855, 11.698, 0.357], [13.057, 11.948, 4.924], [11.12, 8.307, 5.051], [1.035, 12.149, 13.726], [12.175, 7.898, 9.593], [14.411, 8.89, 8.353], [12.254, 10.149, 2.944], [12.642, 10.559, 14.009], [10.207, 9.438, 13.324], [3.079, 3.465, 6.836], [12.426, 2.917, 12.898], [11.813, 2.991, 5.649], [14.026, 13.426, 1.739], [11.746, 13.444, 8.256], [10.059, 12.81, 2.259], [10.144, 2.431, 0.435], [12.127, 5.141, 11.181], [1.014, 2.741, 2.573], [12.4, 11.948, 10.539], [12.311, 14.656, 3.875], [0.192, 4.969, 4.143], [14.271, 8.289, 3.784], [14.051, 6.858, 14.922], [14.282, 8.725, 12.746], [2.845, 14.974, 1.544], [10.57, 6.309, 7.331], [0.943, 5.244, 13.605], [9.251, 8.859, 0.833], [11.541, 5.036, 14.921], [11.22, 10.934, 6.845], [14.493, 5.369, 7.546], [14.945, 10.708, 10.394], [13.329, 2.17, 1.807]]}}, "run_times": ["melt and quench on a learned NEP in LAMMPS, and an anneal on PET-MAD-S 1.6, 6 runs (100 atoms): 1,038 to 1,452 s each on 4 vCPUs (AMD EPYC).", "r²SCAN+rVV10 relaxation in VASP, 6 runs (100 atoms): 793 to 1,789 s each on 16 vCPUs (AMD EPYC, Intel Xeon).", "r²SCAN response to a field in VASP, 4 runs (100 atoms): 2,061 to 7,179 s each on 16 vCPUs (AMD EPYC, Intel Xeon).", "r²SCAN+rVV10 elastic constants in VASP, 6 runs (100 atoms): 898 to 1,636 s each on 16 vCPUs (AMD EPYC, Intel Xeon).", "HSE06 levels in VASP, 4 runs (100 atoms): 218 to 324 s each on 16 vCPUs (AMD EPYC).", "r²SCAN optical spectrum in VASP, 4 runs (100 atoms): 491 to 1,853 s each on 16 vCPUs (AMD EPYC).", "r²SCAN+rVV10 force constants in VASP, 3 runs (100 atoms): 580 to 1,165 s each on 16 vCPUs (AMD EPYC, Intel Xeon)."]}